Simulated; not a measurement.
{"formula": "CaLa2MgNi", "space_group": "P4/mmm", "property": "orbital make-up of the electronic states", "method": {"name": "r²SCAN, with Löwdin's projections of the states", "program": "our DFT code", "known_error": "In our tests on 61 crystals, our DFT code and VASP agreed within 0.05 eV on a centre and 1 point on a share nine times in ten, but another choice of orbitals often changes a share by 10 to 60% of itself, and typically moves a centre by 0.1 eV, or by 0.3 for an early metal's d and 0.7 for a metal's p."}, "notes": ["Our DFT code projects the states on free atoms' orbitals, made orthogonal by Löwdin's method, and our own script averages over energy, so counts and shares are approximate.", "A shell's centre is the mean energy of the middle 80% of its filled states, over all its element's atoms, and its marks are the means around their 10% and 90% points. Its count includes its share of the bonds, so a formally empty shell has one too.", "Energies are from the Fermi level, and states are counted down to −12 eV, or −17 for La 5d. A shell may have gaps between its marks, so its centre is a mean and needn't be a level. Weight in a distant band can pull a mark far out, and the centre too.", "Densities of states are of both spins, and are converged to about 5%, except beside narrow peaks and in dips. Those at the Fermi level are averaged over about 0.1 eV, so beside a steep edge they take in its tail.", "The rest of the states lies in shells that aren't named, such as most elements' outer s, or in no orbital, as between the atoms. Most metals' empty p shells aren't projected on, so their neighbours' counts and shares take in part of that weight.", "The empty d shell of Ca is projected on for the shares, and not for the counts.", "The d shells of Ca and La are wide enough to take in part of the neighbours' states, so their weight in the filled states and at the Fermi level can be too high.", "The f shell of La is empty in the free atom, so its count is mixed in from other states, and its weight in the filled states and at the Fermi level depends much on the projection."], "structure": {"cell": {"a": 5.463, "c": 5.263}, "sites": [["Ca", "1a", 0, 0, 0], ["La", "2e", 0, 0.5, 0.5], ["Mg", "1c", 0.5, 0.5, 0], ["Ni", "1d", 0.5, 0.5, 0.5]], "relaxed_in": "r²SCAN", "starting_structure": "a calculated one from the Alexandria database"}, "values": {"filled_shells": {"La 5d": {"electrons_per_atom": 2.6, "centre_eV": -1.52, "lower_mark_eV": -3.1, "upper_mark_eV": -0.2}, "La 4f": {"electrons_per_atom": 0.2, "centre_eV": -1.54, "lower_mark_eV": -2.7, "upper_mark_eV": -0.2}, "Ni 3d": {"electrons_per_atom": 8.9, "centre_eV": -2.49, "lower_mark_eV": -2.9, "upper_mark_eV": -1.8}}, "states_at_the_fermi_level_per_eV_per_atom": 1.06, "mean_states_per_eV_per_atom_in_ranges_from_the_fermi_level": {"−1.5 to 0 eV": 0.7, "−0.3 to 0 eV": 0.77, "0 to 0.3 eV": 1.38, "0 to 1.5 eV": 1.32}, "shares_at_the_fermi_level_percent": {"La 5d": 56, "Ca 3d": 12, "Ni 3d": 7, "La 4f": 4, "the rest": 21}, "states_at_the_fermi_level_per_eV_per_atom_of_its_element": {"Ca 3d": 0.66, "La 5d": 1.48, "La 4f": 0.1, "Ni 3d": 0.38}}, "ground_state": {"method": "r²SCAN", "program": "our DFT code", "energy_above_hull_meV_per_atom": 99, "magnetic_order": "none"}, "notes_on_the_results": {"notes": ["Within 1.5 eV of the Fermi level the density of states, per eV and atom and averaged over about 0.1 eV, is highest (1.79) at +1.20 eV. Within 1.5 eV of the Fermi level it is lowest (0.50) at −1.05 eV."]}, "run_times": {"this_property": ["Our DFT code, r²SCAN single point with density of states, 2 runs (5 atoms, 7×7×7 k-mesh, 1,872-point k-mesh for the density of states): 49 s each on 4 vCPUs (Intel Xeon).", "Of these, the runs added for the analysis of the shells (methods run: r²SCAN) used 3.3 vCPU-minutes.", "Of these, the runs added for the analysis of the Fermi level (methods run: r²SCAN) used 3.3 vCPU-minutes.", "A calculation may also rest on runs that weren't added for it."]}}